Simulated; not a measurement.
{"series": "Al(C2H5)2Cl* → Al(C2H5)Cl* + C2H5*, on the clean faces of conductors", "what_changes": "the face", "about": "These values are gathered from the members' own records, and the series may have further members that aren't given here. A pair of members is compared in the methods that have both. The methods disagree on it if two put it in opposite orders, each by more than any stated margin, and it's otherwise too close to tell if one is within that margin. Signs are counted likewise. A percentage is null where the mean size is within the margin. Agreement between methods doesn't show that they're right.", "quantities": [{"quantity": "the reaction's energy, in eV", "methods_and_checks": ["Plane-wave PAW DFT. rev-vdW-DF2 made the structures and vibrations, from starts that learned potentials proposed, and r²SCAN+rVV10, optB88-vdW and RPBE are single points on those structures. optB88-vdW is close kin to rev-vdW-DF2, so their agreement shows little, and RPBE has no dispersion, so it binds large fragments too weakly. A star marks what is adsorbed. Each fragment is alone in its cell on a clean face, where a film that grows is crowded and rough. Energies are electronic, with no zero-point energy unless they say so. Against 9 binding energies of H, O and small molecules on Ru, Rh and Ir, derived from measurements, the mean absolute error was 0.33 eV (29% of the mean size) in rev-vdW-DF2, 0.49 (43%) in r²SCAN+rVV10, 0.33 (29%) in optB88-vdW and 0.29 (25%) in RPBE. In rev-vdW-DF2, all of them were too strong. RPBE's error is mostly that of NH₃ and two alkanes, which it binds too weakly or not at all. In rev-vdW-DF2, 7 differences between them of over 0.2 eV (0.61 on average) were 25% off, and 100% had the right sign. So rev-vdW-DF2 missed our pass mark (0.2 eV and 25%, with differences under 50% off and 85% right in sign). Trends between faces are barely tested. No measured case had a halogen, a precursor or a large ligand, or was on Mo or a compound. In all 26 whole reactions that were checked against tabulated enthalpies (of metal halides, carbonyls and RuO₄), all four methods put the way from the gaseous precursor to the film too far uphill, by a mean 1.6 to 1.9 eV a molecule (47% to 57% of the mean size). Their spread doesn't show this error, and how it's shared among the steps is unknown."], "members": [{"member": "Al₃Sc(111)", "rev-vdW-DF2": -0.1, "r²SCAN+rVV10": -0.21, "optB88-vdW": -0.01, "RPBE": -0.09}, {"member": "Al₃Ta(110)", "rev-vdW-DF2": 0.24, "r²SCAN+rVV10": 0.34, "optB88-vdW": 0.22, "RPBE": 0.0}, {"member": "Al₃Ti(110)", "rev-vdW-DF2": -0.22, "r²SCAN+rVV10": -0.22, "optB88-vdW": -0.2, "RPBE": -0.34}, {"member": "CoAl(110)", "rev-vdW-DF2": -0.52, "r²SCAN+rVV10": -0.72, "optB88-vdW": -0.38, "RPBE": -0.52}, {"member": "D0₂₃-ZrAl₃(110)", "rev-vdW-DF2": -0.06, "r²SCAN+rVV10": 0.0, "optB88-vdW": -0.07, "RPBE": -0.31}, {"member": "IrAl(110)", "rev-vdW-DF2": -0.29, "r²SCAN+rVV10": -0.25, "optB88-vdW": -0.3, "RPBE": -0.42}, {"member": "NiAl(100)", "rev-vdW-DF2": -0.53, "r²SCAN+rVV10": -0.48, "optB88-vdW": -0.55, "RPBE": -0.71}, {"member": "NiAl(110)", "rev-vdW-DF2": 0.06, "r²SCAN+rVV10": 0.03, "optB88-vdW": 0.09, "RPBE": 0.05}, {"member": "Ni₂Al₃(10-11)", "r²SCAN+rVV10": -0.43, "optB88-vdW": -0.28, "RPBE": -0.41}, {"member": "RhAl(110)", "rev-vdW-DF2": -0.12, "r²SCAN+rVV10": -0.04, "optB88-vdW": -0.13, "RPBE": -0.26}, {"member": "RuAl(100)", "rev-vdW-DF2": 0.38, "r²SCAN+rVV10": 0.58, "optB88-vdW": 0.33, "RPBE": 0.11}, {"member": "RuAl(110)", "rev-vdW-DF2": -0.19, "r²SCAN+rVV10": -0.24, "optB88-vdW": -0.06, "RPBE": -0.16}, {"member": "γ-TiAl(110)", "rev-vdW-DF2": -0.02, "r²SCAN+rVV10": 0.06, "optB88-vdW": -0.04, "RPBE": -0.21}, {"member": "η₂-CuAl(001)", "rev-vdW-DF2": -0.2, "r²SCAN+rVV10": 0.02, "optB88-vdW": -0.26, "RPBE": -0.26}, {"member": "θ-CuAl₂(001)", "rev-vdW-DF2": -0.11, "r²SCAN+rVV10": -0.03, "RPBE": -0.28}, {"member": "θ-CuAl₂(101)", "rev-vdW-DF2": 0.02, "r²SCAN+rVV10": -0.03, "optB88-vdW": 0.07, "RPBE": -0.07}]}, {"quantity": "the barrier, as the rise from the reactants to the highest of them, the top and the products, in eV", "methods_and_checks": ["Plane-wave PAW DFT. rev-vdW-DF2 made the structures and vibrations, from starts that learned potentials proposed, and r²SCAN+rVV10, optB88-vdW and RPBE are single points on those structures. optB88-vdW is close kin to rev-vdW-DF2, so their agreement shows little, and RPBE has no dispersion, so it binds large fragments too weakly. A star marks what is adsorbed. Each fragment is alone in its cell on a clean face, where a film that grows is crowded and rough. Energies are electronic, with no zero-point energy unless they say so. Against 15 barriers of small molecules on Ru, Rh, Ir and NiAl, derived from measurements (three are those of functionals that match molecular beams, one of them RPBE), the mean absolute error was 0.41 eV (46% of the mean size) in rev-vdW-DF2, 0.50 (55%) in r²SCAN+rVV10, 0.35 (39%) in optB88-vdW and 0.16 (18%) in RPBE. On average rev-vdW-DF2 put the 7 from the gas 0.56 eV (77%) too low, the 5 splittings on the surface 0.29 eV (31%) too low and the 3 recombinations 0.28 eV (22%) too high. In rev-vdW-DF2, 29 differences between them of over 0.2 eV (0.87 on average) were 58% off, and 86% had the right sign. So rev-vdW-DF2 missed our pass mark (0.2 eV and 25%, with differences under 50% off and 85% right in sign). RPBE met it. Trends between faces are barely tested. No measured case had a halogen, a precursor or a large ligand, or was on Mo or a silicide. In all 26 whole reactions that were checked against tabulated enthalpies (of metal halides, carbonyls and RuO₄), all four methods put the way from the gaseous precursor to the film too far uphill, by a mean 1.6 to 1.9 eV a molecule (47% to 57% of the mean size). Their spread doesn't show this error, and how it's shared among the steps is unknown."]}]}